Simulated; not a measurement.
{"series": "Loss of OH from MCl(OH) as a radical, in the gas", "what_changes": "the central atom, M", "about": "These values are gathered from the members' own records, and the series may have further members that aren't given here. A pair of members is compared in the methods that have both. The methods disagree on it if two put it in opposite orders, each by more than any stated margin, and it's otherwise too close to tell if one is within that margin. Signs are counted likewise. A percentage is null where the mean size is within the margin. Agreement between methods doesn't show that they're right.", "quantities": [{"quantity": "the reaction's enthalpy at 298 K, in kJ/mol", "methods_and_checks": ["Single points, in Gaussian bases, on PBE0-D3(BJ) structures, with shared vibrational and spin–orbit terms. CCSD(T) is in a triple-zeta basis, with MP2's correction to quadruple zeta. A member may never have been made. The check that follows covers only the members that are marked as within it. On 36 measured main-group bond enthalpies (nearly all to H, halogens or alkyls, and none of them to Ga or In), ωB97M-V is off by a mean of 10 kJ/mol (3.1%), and passes the marks that were set beforehand."], "members": [{"member": "MgCl(OH)", "ωB97M-V": 453.9, "PBE0-D3(BJ)": 426.3, "r²SCAN-D4": 432.9, "ωB97M(2)": 438.7, "CCSD(T)": 453.1}, {"member": "ZnCl(OH)", "ωB97M-V": 404.0, "PBE0-D3(BJ)": 388.9, "r²SCAN-D4": 394.2, "ωB97M(2)": 409.9, "CCSD(T)": 416.7}, {"member": "SeCl(OH)", "ωB97M-V": 267.9, "PBE0-D3(BJ)": 265.4, "r²SCAN-D4": 265.6, "ωB97M(2)": 275.9, "CCSD(T)": 266.7}, {"member": "TeCl(OH)", "note": "TeCl has a degenerate ground state, whose spin–orbit lowering (about 22 kJ/mol to first order) is treated only roughly, and may be missed in part or wholly. Every method shares that error.", "ωB97M-V": 262.1, "PBE0-D3(BJ)": 259.2, "r²SCAN-D4": 260.5, "ωB97M(2)": 271.3, "CCSD(T)": 264.1}], "agreement": {"margin": 4.0, "all methods": {"on_each_member's_sign": {"agree": 4, "disagree": 0}, "on_each_pair's_order": {"agree": 5, "disagree": 0, "too_close_to_tell": 1}}, "PBE0-D3(BJ) against ωB97M-V": {"on_each_member's_sign": {"agree": 4, "disagree": 0}, "on_each_pair's_order": {"agree": 6, "disagree": 0}, "mean_difference": -12.0, "mean_absolute_difference_as_percent_of_the_mean_size": 3.5, "mean_absolute_difference_in_changes_between_members_as_percent_of_their_mean_size": 12.3}, "r²SCAN-D4 against ωB97M-V": {"on_each_member's_sign": {"agree": 4, "disagree": 0}, "on_each_pair's_order": {"agree": 6, "disagree": 0}, "mean_difference": -8.67, "mean_absolute_difference_as_percent_of_the_mean_size": 2.5, "mean_absolute_difference_in_changes_between_members_as_percent_of_their_mean_size": 9.2}, "ωB97M(2) against ωB97M-V": {"on_each_member's_sign": {"agree": 4, "disagree": 0}, "on_each_pair's_order": {"agree": 6, "disagree": 0}, "mean_difference": 1.97, "mean_absolute_difference_as_percent_of_the_mean_size": 2.8, "mean_absolute_difference_in_changes_between_members_as_percent_of_their_mean_size": 10.6}, "CCSD(T) against ωB97M-V": {"on_each_member's_sign": {"agree": 4, "disagree": 0}, "on_each_pair's_order": {"agree": 5, "disagree": 0, "too_close_to_tell": 1}, "mean_difference": 3.18, "mean_absolute_difference_as_percent_of_the_mean_size": 1.2, "mean_absolute_difference_in_changes_between_members_as_percent_of_their_mean_size": 6.3}}}, {"quantity": "the length of the bond that breaks, in Å", "methods_and_checks": ["Relaxed in PBE0-D3(BJ), in the DFT code. On 33 measured gas-phase bond lengths, PBE0-D3(BJ) is off by a mean of 0.009 Å (0.5%), and passes the marks that were set beforehand."], "members": [{"member": "MgCl(OH)", "PBE0-D3(BJ)": 1.761}, {"member": "ZnCl(OH)", "PBE0-D3(BJ)": 1.756}, {"member": "SeCl(OH)", "PBE0-D3(BJ)": 1.773}, {"member": "TeCl(OH)", "PBE0-D3(BJ)": 1.942}]}]}